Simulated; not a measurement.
{"formula": "SiPI", "space_group": "Pca2_1", "property": "relaxed structure and formation energy", "method": {"name": "r²SCAN+rVV10", "program": "dft", "known_error": "On layered crystals in our tests, it missed measured formation enthalpies by 0.08 eV per atom and volumes by 1.9% on average. Its competing phases and elements may have used any of our builds. Put on one zero, their energies agreed within 0.13 meV per atom in nine of ten, but about one magnetic run in fifty ended in another state."}, "notes": ["A learned potential took the relaxation's first steps, and DFT finished it. No distortion of lower symmetry was looked for, except any that an order of spins or orbitals brings, so the crystal may be unstable against one.", "The values with spin–orbit coupling rest on a further run, with no atom moved. All the others leave it out.", "The hull is built from a list of measured and predicted phases of these elements, in the same method. Most of those were relaxed by a learned potential and then loosely by DFT, which in a few left the potential's cell as it was.", "Our list of phases has no other structure of this formula, so none was compared.", "The gap in r²SCAN+rVV10 is typically 20 to 30% too narrow, by our tests.", "With spin–orbit coupling a gap in r²SCAN+rVV10 is usually too narrow, so it needn't be nearer the real one than the gap without."], "structure": {"cell": {"a": 6.322, "b": 9.075, "c": 5.955}, "sites": [["Si", "4a", 0.0954, 0.0999, 0], ["P", "4a", 0.0668, 0.1049, 0.3801], ["I", "4a", 0.0233, 0.652, 0.3877]], "relaxed_in": "r²SCAN+rVV10", "before_relaxation": {"source": "a calculated one from the Alexandria database", "space_group": "Pca2_1", "cell": {"a": 6.454, "b": 9.584, "c": 6.002}, "sites": [["Si", "4a", 0.096, 0.0936, 0], ["P", "4a", 0.0702, 0.1001, 0.3806], ["I", "4a", 0.0197, 0.6685, 0.3927]]}}, "values": {"formation_energy_eV_per_atom": -0.249, "energy_above_hull_meV_per_atom": 22, "cohesive_energy_eV_per_atom": 3.52, "band_gap_eV": 2.35, "gap_is_direct": false, "least_direct_gap_eV": 2.58, "density_g_per_cm3": 3.62, "volume_Å3_per_atom": 28.47, "magnetic_order": "none", "formation_energy_with_spin_orbit_eV_per_atom": -0.243, "band_gap_with_spin_orbit_eV": 2.12, "least_direct_gap_with_spin_orbit_eV": 2.37, "dimensions_of_bonding": 2, "is_polar": true, "nearest_neighbours_Å": {"Si–P": 2.24, "Si–I": 2.47}, "neighbours": {"Si": "3 P (1 at 2.24, 1 at 2.25 and 1 at 2.27 Å) and 1 I at 2.47 Å [SiP₃I tetrahedron, angles 101 to 122°]", "P": "3 Si (1 at 2.24, 1 at 2.25 and 1 at 2.27 Å)", "I": "1 Si at 2.47 Å"}, "shortest_distances_of_other_pairs_Å": {"Si–Si": 3.56}, "lowest_mixture_of_other_formulas": [{"formula": "SiI3", "space_group": "R-3", "share_of_atoms": 0.444, "formation_energy_eV_per_atom": -0.393, "structure_is_from": "the Materials Project"}, {"formula": "SiP2", "space_group": "Pa-3", "share_of_atoms": 0.333, "formation_energy_eV_per_atom": -0.172, "structure_is_from": "the Materials Project"}, {"formula": "SiP", "space_group": "Cmc2_1", "share_of_atoms": 0.222, "formation_energy_eV_per_atom": -0.172, "structure_is_from": "the Materials Project"}], "energy_above_that_mixture_meV_per_atom": 22}, "notes_on_the_results": {"notes": ["Through its 3 P and 1 I, Si shares corners with 6 Si (Si–P–Si 104 to 110°).", "The strongest bonds, judged by their lengths, form layers, and the shortest contact between those is I–I at 4.07 Å.", "The formation energy is relative to diamond Si, black P (measured enthalpies usually start from red P or else from white P, which lies higher) and solid I₂.", "No moments survive from a start with parallel spins.", "The band gap is indirect, from Γ to a point near k = (0.43, 0.06, 0.37). The least direct gap lies at Γ. Here k is in the reciprocal axes of the conventional cell."]}, "run_times": {"relaxation_and_ground_state": ["The learned potential PET-MAD, first guess at the structure, which DFT may not use (12 atoms): 25 s on 4 vCPUs (AMD EPYC).", "r²SCAN+rVV10 single point, 2 runs (12 atoms, 24 k-points): 20 s and 34 s (spin-polarised) on 4 vCPUs (Intel Xeon).", "r²SCAN+rVV10 relaxation (12 atoms, 24 k-points, 8 steps): 37 s on 4 vCPUs (Intel Xeon).", "r²SCAN+rVV10 relaxation (12 atoms, 120 k-points, 2 steps): 12 s on 16 vCPUs (Intel Xeon).", "r²SCAN+rVV10 single point with band energies, 2 runs (12 atoms, 36 k-points): 6 s (bands at 38 k-points) and 26 s (bands at 67 k-points) on 16 vCPUs.", "r²SCAN+rVV10 single point with band energies (12 atoms, 36 k-points, bands at 10 k-points): 27 s on 4 vCPUs (Intel Xeon).", "r²SCAN+rVV10+SOC single point with band energies, 2 runs (12 atoms, 24 k-points): 19 s (with a search for the band edges over many further k-points) and 23 s (bands at 14 k-points) on 16 vCPUs (Intel Xeon).", "Together these used 32 vCPU-minutes."]}}